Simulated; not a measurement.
{"formula": "C15H12N4O", "space_group": "P-1", "property": "refractive index and optical absorption", "method": {"name": "r²SCAN+rVV10 by independent particles, moved to HSE06's gap, without excitons, local fields, phonons or spin–orbit coupling", "program": "dft", "known_error": "In our tests on three crystals of molecules or rare-gas atoms the refractive index was 6 to 9% too high, partly because their relaxed cells are denser than the measured ones."}, "notes": ["Local fields, which are strong in a molecule or a molecular ion, would lower the index most along its bonds, and can halve the birefringence, though they hardly changed a carbonate's.", "The onsets rest on HSE06's gap, which is too narrow in such crystals, and leave out excitons, which lower a real edge and so take back much of that error, or reverse it. In our two tests, that gap lay 0.3 and 0.4 eV above the measured edge of absorption.", "Coordinates of k are in the reciprocal axes of the conventional cell.", "The remaining notes are on the crystal's structure and ground state.", "In a crystal of molecules, the gap in r²SCAN+rVV10 was typically 35 to 45% narrower than by G₀W₀ in our tests."], "values": {"refractive_index_at_long_wavelengths": 1.89, "electronic_permittivity": 3.57, "refractive_index_at_589_nm": 1.97, "refractive_index_at_589_nm_by_polarisation": {"at 22° from a": 1.6, "at 9° from c": 2.05, "at 21° from b": 2.21}, "birefringence_at_long_wavelengths": 0.526, "birefringence_at_589_nm": 0.618, "abbe_number": 14, "onset_of_direct_absorption_at_1_per_μm_eV": 3.24, "onset_above_band_gap_eV": 0.03, "onset_of_direct_absorption_at_10_per_μm_eV": 3.68, "direct_absorption_at_589_nm_per_μm": 0, "efficiency_of_an_ideal_solar_cell_0.5_μm_thick_by_direct_absorption_percent": 2.6}, "structure": {"cell": {"a": 3.764, "b": 10.496, "c": 15.216, "alpha": 76.17, "beta": 84.34, "gamma": 81.23}, "sites": [["C", "2i", 0.0435, 0.31, 0.2064], ["C", "2i", 0.092, 0.3398, 0.2889], ["C", "2i", 0.0743, 0.8163, 0.7971], ["C", "2i", 0.1128, 0.4025, 0.1258], ["C", "2i", 0.1988, 0.46, 0.2908], ["C", "2i", 0.1947, 0.906, 0.7196], ["C", "2i", 0.2225, 0.5218, 0.1279], ["C", "2i", 0.2634, 0.5517, 0.2104], ["C", "2i", 0.2627, 0.0428, 0.8178], ["C", "2i", 0.2872, 0.0246, 0.728], ["C", "2i", 0.3181, 0.2605, 0.6434], ["C", "2i", 0.3242, 0.1686, 0.9241], ["C", "2i", 0.3863, 0.6944, 0.4953], ["C", "2i", 0.3993, 0.9107, 0.426], ["C", "2i", 0.4033, 0.1243, 0.6494], ["H", "2i", 0.048, 0.2688, 0.3523], ["H", "2i", 0.0791, 0.379, 0.0619], ["H", "2i", 0.0577, 0.1524, 0.955], ["H", "2i", 0.1596, 0.2976, 0.6976], ["H", "2i", 0.2113, 0.8834, 0.6532], ["H", "2i", 0.2337, 0.4825, 0.3551], ["H", "2i", 0.2755, 0.5919, 0.0645], ["H", "2i", 0.2977, 0.6201, 0.5526], ["H", "2i", 0.3194, 0.0142, 0.4277], ["H", "2i", 0.3507, 0.6448, 0.2121], ["H", "2i", 0.3695, 0.2698, 0.9192], ["H", "2i", 0.4751, 0.9013, 0.036], ["O", "2i", 0.3581, 0.1536, 0.8315], ["N", "2i", 0.0563, 0.8428, 0.879], ["N", "2i", 0.1541, 0.9543, 0.889], ["N", "2i", 0.2941, 0.8215, 0.4983], ["N", "2i", 0.4222, 0.3509, 0.5719]], "relaxed_in": "r²SCAN+rVV10", "starting_structure": "a measured one from the Crystallography Open Database"}, "ground_state": {"method": "r²SCAN+rVV10", "program": "dft", "energy_above_hull_meV_per_atom": 270, "magnetic_order": "none"}, "notes_on_the_results": {"notes": ["Every transition is moved up by 0.75 eV, which makes the least direct gap 3.22 eV, as in HSE06. That is also its band gap, to within 0.02 eV.", "The transition across r²SCAN+rVV10's least direct gap, at the zone-boundary point k = (0.5, 0, 0.5), is forbidden or nearly so: its Kane energy 2|p|²/m is under 0.01 eV. The first transition at that point whose mean Kane energy is 1 eV or more lies 0.89 eV higher.", "Some polarisation reaches 1 per μm at 3.22 eV, and at 3.66 eV all of them do, a spread of 0.45 eV. The first polarisation lies at 22° from c and the last nearly perpendicular to the bc plane, 79° apart.", "Up to 10 eV, the mean ε₂, smoothed by 0.1 eV, has 5 peaks, of which the lowest in energy and the most prominent are 1.2 at 3.7 eV, 6.2 at 4.7 eV, 3.8 at 5.7 eV and 3.8 at 6.8 eV."]}, "run_times": {"this_property": ["HSE06 single point with band energies (64 atoms, 24 k-points, bands at 4 k-points): 73 s on 32 vCPUs (Intel Xeon).", "r²SCAN+rVV10 single point with independent-particle optics (64 atoms, 36 k-points, 244 bands, k·p interpolation between the k-points): 83 s on 16 vCPUs (Intel Xeon).", "r²SCAN+rVV10 single point with independent-particle optics (64 atoms, 36 k-points, 1 k-point for the optics, 81 empty bands): 43 s on 16 vCPUs (Intel Xeon).", "Together these used 73 vCPU-minutes."]}}